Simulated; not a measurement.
{"formula": "CsC4O2N2H3S", "space_group": "C2/m", "property": "refractive index and optical absorption", "method": {"name": "r²SCAN by independent particles, moved to HSE06's gap, without excitons, local fields, phonons or spin–orbit coupling", "program": "dft", "known_error": "In our tests on 54 crystals with direct gaps over 1.2 eV, it missed the refractive index measured below the gap by 3% on average, while Abbe numbers were about a quarter too high, and absorption near the edge was often only half the measured."}, "notes": ["Local fields, which are strong in a molecule or a molecular ion, would lower the index most along its bonds, and can halve the birefringence, though they hardly changed a carbonate's.", "Coordinates of k are in the reciprocal axes of the conventional cell.", "The remaining notes are on the crystal's structure and ground state.", "The gap in r²SCAN is typically 20 to 30% too narrow, by our tests."], "values": {"refractive_index_at_long_wavelengths": 1.78, "electronic_permittivity": 3.18, "refractive_index_at_589_nm": 1.84, "refractive_index_at_589_nm_by_polarisation": {"at 23° from a": 1.55, "along b": 1.95, "at 12° from c": 1.98}, "birefringence_at_long_wavelengths": 0.366, "birefringence_at_589_nm": 0.424, "abbe_number": 20, "onset_of_direct_absorption_at_1_per_μm_eV": 4.17, "onset_above_band_gap_eV": 0.04, "onset_of_direct_absorption_at_10_per_μm_eV": 4.21, "direct_absorption_at_589_nm_per_μm": 0, "efficiency_of_an_ideal_solar_cell_0.5_μm_thick_by_direct_absorption_percent": 0.0}, "structure": {"cell": {"a": 8.12, "b": 11.847, "c": 7.777, "beta": 101.13}, "sites": [["Cs", "4g", 0, 0.2455, 0], ["C", "4i", 0.1838, 0, 0.7113], ["C", "4i", 0.2672, 0, 0.3798], ["C", "8j", 0.2091, 0.1027, 0.6321], ["O", "8j", 0.1992, 0.1991, 0.6975], ["N", "8j", 0.25, 0.0968, 0.4656], ["H", "4i", 0.1527, 0, 0.8401], ["H", "8j", 0.2311, 0.3277, 0.5946], ["S", "4i", 0.3063, 0, 0.1738]], "relaxed_in": "r²SCAN", "starting_structure": "a measured one from the Crystallography Open Database"}, "ground_state": {"method": "r²SCAN", "program": "dft", "energy_above_hull_meV_per_atom": 74, "magnetic_order": "none"}, "notes_on_the_results": {"notes": ["Every transition is moved up by 0.74 eV, which makes the least direct gap 4.17 eV, as in HSE06. The band gap in HSE06 is 4.14 eV, and without phonons nothing is absorbed between the two.", "The transition across r²SCAN's least direct gap, at the zone-boundary point k = (0, 1, 0), is allowed: its Kane energy 2|p|²/m is 1.04 eV, as a mean over polarisations.", "Some polarisation reaches 1 per μm at 4.17 eV, and at 4.40 eV all of them do, a spread of 0.22 eV. The first polarisation lies at 21° from c and the last at 30° from a, 88° apart.", "Up to 11 eV, the mean ε₂, smoothed, has peaks of 3.8 at 5.2 eV, 3.2 at 6.1 eV, 2.6 at 7.0 eV and 2.1 at 8.6 eV.", "The onsets share the error of HSE06's gap. In our tests on crystals other than halides to which it gave 4 to 6 eV, HSE06 missed 14 measured band gaps by 0.4 eV on average, nearly always too narrow, and 28 edges of absorption by as much, either way."]}, "run_times": {"this_property": ["HSE06 single point with band energies (26 atoms, 18 k-points, bands at 6 k-points): 26 s on 16 vCPUs (AMD EPYC).", "r²SCAN single point with independent-particle optics, 2 runs (26 atoms, 60 k-points): 13 s (1 k-point for the optics, 41 empty bands) and 3.9 min (79 empty bands) on 16 vCPUs (AMD EPYC).", "Together these used 72 vCPU-minutes."]}}